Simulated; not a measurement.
{"formula": "KNa2AuS2", "space_group": "Pnnm", "property": "electric field gradients and quadrupole couplings", "method": {"name": "r²SCAN+rVV10", "program": "dft", "known_error": "These runs use's own PAW data, which differ from the ground state's."}, "notes": ["The gradients are for atoms at rest. Vzz is the tensor's principal value of largest size. A coupling is the size of eQVzz/h, for the isotope's tabulated quadrupole moment Q (Stone, IAEA, INDC(NDS)-0833, 2021).", "Spin–orbit coupling is left out, which can move the gradients at and beside Au. In our tests it moved some heavy elements' by next to nothing, and Bi's in Bi₂Se₃ by over half.", "The remaining notes are on the crystal's structure and ground state.", "The gap in r²SCAN+rVV10 is typically 20 to 30% too narrow, by our tests.", "With spin–orbit coupling a gap in r²SCAN+rVV10 is usually too narrow, so it needn't be nearer the real one than the gap without."], "caution": "The crystal's structure or ground state is in some doubt; see the notes after the results.", "values": {"sites": {"K": {"Vzz_1e21_V_per_m2": 0.64, "asymmetry": 0.42, "isotope": "39K", "quadrupole_coupling_size_MHz": 0.937, "highest_NQR_line_MHz": 0.482}, "Na": {"Vzz_1e21_V_per_m2": -0.69, "asymmetry": 0.55, "isotope": "23Na", "quadrupole_coupling_size_MHz": 1.74, "highest_NQR_line_MHz": 0.916}, "Au": {"Vzz_1e21_V_per_m2": -56.0, "asymmetry": 0.01, "Vzz_axis": "towards a neighbouring S", "isotope": "197Au", "quadrupole_coupling_size_MHz": 740, "highest_NQR_line_MHz": 370}, "S": {"Vzz_1e21_V_per_m2": 9.91, "asymmetry": 0.12, "isotope": "33S", "quadrupole_coupling_size_MHz": 16.6, "highest_NQR_line_MHz": 8.33}}}, "structure": {"cell": {"a": 7.41, "b": 7.565, "c": 5.025}, "sites": [["K", "2a", 0, 0, 0], ["Na", "4g", 0.362, 0.2612, 0], ["Au", "2c", 0, 0.5, 0], ["S", "4g", 0.2694, 0.6533, 0]], "relaxed_in": "r²SCAN+rVV10", "starting_structure": "a calculated one from the Alexandria database"}, "ground_state": {"method": "r²SCAN+rVV10", "program": "dft", "energy_above_hull_meV_per_atom": 28, "magnetic_order": "none"}, "notes_on_the_results": {"notes": ["Among the atoms of Au, Vzz lies along 2 different directions.", "By Löwdin's projections in the DFT code, Au's d orbitals hold 9.69 electrons, and dxy + dx²−y² − (dxz + dyz)/2 − dz² is +0.26, with z along the axis of Vzz. These counts move charge from anions to cations, so they compare only between sites with like neighbours, and to about 0.03 electron. A positive imbalance makes Vzz more positive, but uneven p orbitals, which aren't counted, often outweigh it.", "The gradient at Au is less sure than the known error says. Those of linear gold(I) were 11 to 38% too small, and those of square-planar gold(III) up to 1.9 mm/s off, most of all where the measured one is near zero.", "The remaining notes are on the crystal's structure and ground state.", "The crystal's relaxation moved far from the starting structure."]}, "run_times": {"this_property": ["r²SCAN+rVV10 single point with electric field gradients (12 atoms, 144 k-points): 22 s on 4 vCPUs (Intel Xeon).", "r²SCAN+rVV10 single point (12 atoms, 144 k-points): 49 s on 4 vCPUs (Intel Xeon).", "Together these used 4.7 vCPU-minutes."]}}